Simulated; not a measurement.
{"formula": "TlBaPS4", "space_group": "P2_1/m", "property": "relaxed structure and formation energy", "method": {"name": "r²SCAN+rVV10", "program": "our DFT code"}, "notes": ["A learned potential took the relaxation's first steps, and DFT finished it. No distortion of lower symmetry was looked for, except any that an order of spins or orbitals brings, so the crystal may be unstable against one.", "The values with spin–orbit coupling rest on a further run, with no atom moved. All the others leave it out. In our tests on six compounds, our DFT code and VASP differed by 0.01 eV per atom on average in the coupling's effect on the formation energy.", "The hull is built from a list of measured and predicted phases of these elements, in the same method. Most of those were relaxed by a learned potential and then loosely by DFT, which in a few left the potential's cell as it was.", "Without spin–orbit coupling, which lowers free atoms of Tl, Pb, Bi and Po, the cohesive energy is too high.", "A label such as S1 counts that element's sites, in the structure's order.", "Our list of phases has no other structure of this formula, so none was compared.", "The gap in r²SCAN+rVV10 is typically 20 to 30% too narrow, by our tests."], "structure": {"cell": {"a": 6.616, "b": 6.679, "c": 8.879, "beta": 107.82}, "sites": [["Tl", "2e", 0.2028, 0.25, 0.4203], ["Ba", "2e", 0.2769, 0.25, 0.9652], ["P", "2e", 0.6781, 0.25, 0.7761], ["S", "2e", 0.8183, 0.25, 0.0202], ["S", "2e", 0.8927, 0.25, 0.6559], ["S", "4f", 0.5155, 0.5044, 0.2777]], "relaxed_in": "r²SCAN+rVV10", "before_relaxation": {"source": "a calculated one from the Alexandria database", "space_group": "P2_1/m", "cell": {"a": 6.849, "b": 6.725, "c": 9.243, "beta": 105.66}, "sites": [["Tl", "2e", 0.2373, 0.25, 0.4394], ["Ba", "2e", 0.2713, 0.25, 0.9612], ["P", "2e", 0.6911, 0.25, 0.787], ["S", "2e", 0.8199, 0.25, 0.0178], ["S", "2e", 0.8996, 0.25, 0.6674], ["S", "4f", 0.4966, 0.5053, 0.2616]]}}, "values": {"formation_energy_eV_per_atom": -1.134, "energy_above_hull_meV_per_atom": 0, "cohesive_energy_eV_per_atom": 4.05, "band_gap_eV": 2.36, "gap_is_direct": false, "least_direct_gap_eV": 2.39, "density_g_per_cm3": 4.45, "volume_Å3_per_atom": 26.68, "magnetic_order": "none", "formation_energy_with_spin_orbit_eV_per_atom": -1.111, "band_gap_with_spin_orbit_eV": 2.28, "least_direct_gap_with_spin_orbit_eV": 2.31, "dimensions_of_bonding": 3, "is_polar": false, "nearest_neighbours_Å": {"P–S": 2.02, "Ba–S": 3.12, "Tl–S": 3.21}, "neighbours": {"Tl": "8 S at 3.21 to 3.68 Å [1 more S at 4.40 Å]", "Ba": "9 S at 3.12 to 3.46 Å", "P": "4 S (1 at 2.02, 2 at 2.05 and 1 at 2.08 Å)", "S1": "1 P at 2.08 Å, 4 Ba (1 at 3.22, 2 at 3.41 and 1 at 3.46 Å) and 1 Tl at 3.68 Å", "S2": "1 P at 2.02 Å, 1 Ba at 3.12 Å and 3 Tl (1 at 3.35 and 2 at 3.43 Å)", "S3": "1 P at 2.05 Å, 2 Tl at 3.21 and 3.22 Å and 2 Ba at 3.22 and 3.32 Å"}, "shortest_distances_of_other_pairs_Å": {"Ba–P": 3.55, "Tl–P": 3.71}, "lowest_mixture_of_other_formulas": [{"formula": "Ba3P2S8", "space_group": "P2_1/c", "share_of_atoms": 0.619, "formation_energy_eV_per_atom": -1.516, "structure_is_from": "the Materials Project"}, {"formula": "Tl3PS4", "space_group": "Pnma", "share_of_atoms": 0.381, "formation_energy_eV_per_atom": -0.512, "structure_is_from": "the Materials Project"}], "energy_above_that_mixture_meV_per_atom": 0}, "notes_on_the_results": {"notes": ["Through its 8 S, Tl shares faces with 2 Ba, edges with 4 Tl, 2 Ba and 3 P, and corners with 2 Tl, 5 Ba and 2 P. Through its 9 S, Ba shares faces with 2 Tl, 2 Ba and 1 P, edges with 2 Tl, 2 Ba and 3 P, and corners with 5 Tl and 4 Ba. Through its 4 S, P shares a face with 1 Ba, edges with 3 Tl and 3 Ba, and corners with 2 Tl.", "The formation energy is relative to hcp Tl, bcc Ba, black P (measured enthalpies usually start from red P or else from white P, which lies higher) and orthorhombic S₈.", "No moments survive from a start with parallel spins.", "The band gap is indirect, from the zone-boundary point k = (0.5, 0, 0) to the zone-boundary point k = (0.5, 0, −0.5). The least direct gap lies at the zone-boundary point k = (0.5, 0, −0.5). Here k is in the reciprocal axes of the conventional cell."], "on_the_method": {"known_error": "On compounds with a large volume per atom in our tests, it missed measured formation enthalpies by 0.06 eV per atom and volumes by 1.7% on average. Its competing phases and elements may have used any of our builds. Put on one zero, their energies agreed within 0.13 meV per atom in nine of ten, but about one magnetic run in fifty ended in another state."}}, "run_times": {"relaxation_and_ground_state": ["The learned potential PET-MAD, first guess at the structure, which DFT may not use (14 atoms): 14 s on 4 vCPUs (AMD EPYC).", "Our DFT code, r²SCAN+rVV10 single point, 2 runs (14 atoms): 11 s (3×3×3 k-mesh) and 27 s (24 k-points, spin-polarised) on 4 vCPUs (Intel Xeon).", "Our DFT code, r²SCAN+rVV10 relaxation, 2 runs (14 atoms): 8 s (96 k-points, 2 steps) and 11 s (24 k-points, 8 steps) on 16 vCPUs (AMD EPYC).", "Our DFT code, r²SCAN+rVV10 single point with band energies, 2 runs (14 atoms, 24 k-points): 8 s (bands at 85 k-points) and 10 s (bands at 42 k-points) on 16 vCPUs (AMD EPYC).", "Our DFT code, r²SCAN+rVV10+SOC single point with band energies (14 atoms, 3×3×3 k-mesh, bands at 12 k-points): 8 s on 16 vCPUs (AMD EPYC).", "Together these used 15 vCPU-minutes."]}}